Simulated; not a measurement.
{"formula": "YMg2Cu9", "space_group": "P6_3/mmc", "property": "plasma frequency and Fermi velocity", "method": {"name": "r²SCAN", "program": "The DFT code and BoltzTraP2 26.3.1", "known_error": "In our tests on 28 metals, its plasma frequencies missed the measured ones by 13% in the median and were mostly too high, most of all in the magnets Fe and FeSn, at 1.7 and 2.6 times the measured."}, "notes": ["BoltzTraP2 interpolated the bands from 13328 irreducible k-points. The sums over the Fermi surface are at 300 K, without spin–orbit coupling. The plasma frequency is Drude's, unscreened. All electrons are taken to have one mean free path λ, which isn't calculated. Correlations that make electrons heavier are left out."], "structure": {"cell": {"a": 4.965, "c": 16.014}, "sites": [["Y", "2c", "1/3", "2/3", 0.25], ["Mg", "4f", "1/3", "2/3", 0.0324], ["Cu", "2a", 0, 0, 0], ["Cu", "2b", 0, 0, 0.25], ["Cu", "2d", "1/3", "2/3", 0.75], ["Cu", "12k", 0.1678, 0.3356, 0.6234]], "relaxed_in": "r²SCAN", "starting_structure": "a calculated one from the Materials Project"}, "values": {"plasma_frequency_eV": 4.66, "rms_fermi_velocity_1e5_m_per_s": 5.31, "resistivity_times_mean_free_path_1e-16_ohm_m2": 13.3, "lowest_plasma_frequency_eV": 3.63, "highest_plasma_frequency_eV": 6.24, "resistivity_times_mean_free_path_along_best_axis_1e-16_ohm_m2": 7.91, "resistivity_times_mean_free_path_along_worst_axis_1e-16_ohm_m2": 20.0}, "ground_state": {"method": "r²SCAN", "program": "dft", "energy_above_hull_meV_per_atom": 0, "magnetic_order": "none"}, "notes_on_the_results": {"notes": ["The plasma frequency is 3.63 eV in the ab plane and 6.24 along c, with a root mean square of 4.66. On their own k-mesh, these sums have 0.42 states per eV and atom at the Fermi level.", "The resistivity times λ is 20.0 × 10⁻¹⁶ Ω m² in the ab plane and 7.91 along c, with a harmonic mean of 13.3."]}, "run_times": {"this_property": ["r²SCAN single point with band energies, 70 runs (24 atoms, 192 k-points): from 15 s (bands at 28 k-points) to 2.9 min (bands at 320 k-points) on 16 vCPUs, summing to 70 min.", "BoltzTraP2, band interpolation and Boltzmann transport, 6 runs (24 atoms): from 5 s (14 bands, 28 irreducible k-points) to 68 s (15 bands, 2,349 irreducible k-points) on 4 vCPUs (AMD EPYC), summing to 2.0 min.", "BoltzTraP2, band interpolation and Boltzmann transport, 2 runs (24 atoms, 15 bands): 6.2 min (6,591 irreducible k-points) and 19 min (13,328 irreducible k-points) on 32 vCPUs.", "Together these used 32 vCPU-hours."]}}